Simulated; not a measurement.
{"formula": "CsCl", "space_group": "Pm-3m", "property": "the gap and the moments in a hybrid functional", "method": {"name": "a hybrid functional, starting from the crystal as relaxed in r²SCAN+rVV10", "program": "dft", "settings": {"hybrid": "r2SCAN0"}, "run_in": "r²SCAN0", "as_run": ["The DFT code calculated the crystal as relaxed in r²SCAN+rVV10, with no atom moved, in r²SCAN0, which has 25% exact exchange at every range, with the rest of exchange and correlation from r²SCAN."], "in_general": "Bands and any moments are made self-consistent in the hybrid from the ground state's magnetic order, with atoms held and without spin–orbit coupling. The less a crystal screens, the more exact exchange it needs. In our tests against 125 nonmagnetic solids' measured gaps, HSE06 was mostly nearer where PBE0 gave under 5 eV, which averaged 0.5 too wide. PBE0 was nearer above. Beyond 6.5 eV both fell short. The DFT code gives the levels and the moments, and our own scripts find the band edges among them."}, "notes": ["The DFT code calculated the crystal as relaxed in r²SCAN+rVV10, with no atom moved, in r²SCAN0, which has 25% exact exchange at every range, with the rest of exchange and correlation from r²SCAN."], "structure": {"cell": {"a": 4.085}, "sites": [["Cs", "1a", 0, 0, 0], ["Cl", "1b", 0.5, 0.5, 0.5]], "relaxed_in": "r²SCAN+rVV10", "starting_structure": "a measured one from the Crystallography Open Database"}, "values": {"band_gap_by_r²SCAN0_in_eV": 7.69}, "notes_on_the_results": {"notes": ["Band gap (r²SCAN0): 7.69 eV, direct, at Γ. r²SCAN+rVV10's own gap is 5.81 eV, and direct."]}, "run_times": {"this_calculation": ["r²SCAN0 single point with band energies (2 atoms, 5×5×5 k-mesh, bands at 4 k-points): 8 s on 16 vCPUs (Intel Xeon)."]}}